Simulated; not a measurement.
{"formula": "BaMnUO6", "space_group": "P312", "property": "orbital make-up of the electronic states", "method": {"name": "r²SCAN+U (U = 1.7 eV on Mn and 1 eV on uranium), with Löwdin's projections of the states", "program": "dft", "known_error": "We haven't tested it with a U on an f shell, and without a U another choice of orbitals often changes a share by 10 to 60% of itself, and typically moves a centre by 0.1 eV, or by 0.3 for an early metal's d and 0.7 for a metal's p."}, "notes": ["The DFT code projects the states on free atoms' orbitals, made orthogonal by Löwdin's method, and our own script averages over energy, so counts and shares are approximate.", "A shell's centre is the mean energy of the middle 80% of its filled states, over all its element's atoms, and its marks are the means around their 10% and 90% points. Its count includes its share of the bonds, so a formally empty shell has one too.", "What a shell has below the lowest energy that is counted, as in the 2s bands of N, O and F, is left out, so its count can be short.", "Energies are from the valence-band top, and states are counted down to −12 eV, or −17 for Ba 5p. A shell may have gaps between its marks, so its centre is a mean and needn't be a level. Weight in a distant band can pull a mark far out, and the centre too.", "The U lowers the filled states of the shell that it acts on and raises the empty ones, so these figures depend on its size.", "In reality the 5f states of U are much changed by spin–orbit coupling and by correlation, which are left out, so their figures are only a rough guide.", "The shares of the highest filled and the lowest empty state are means over any states that are degenerate with them. Those within 0.3 eV can differ, since a flatter band nearby can outweigh that state.", "The rest of the states lies in shells that aren't named, such as most elements' outer s, or in no orbital, as between the atoms. Most metals' empty p shells aren't projected on, so their neighbours' counts and shares take in part of that weight.", "The empty d shell of Ba is projected on for the shares, and not for the counts.", "The d shells of Ba and U are wide enough to take in part of the neighbours' states, so their weight in the filled states can be too high.", "These states are calculated without spin–orbit coupling, which would split Ba 5p.", "The remaining notes are on the crystal's structure and ground state.", "In our tests on oxides, the gap in r²SCAN with a U missed measured ones by 0.5 eV on average, and was about as often too wide as too narrow.", "With spin–orbit coupling a gap in r²SCAN+U is usually too narrow, so it needn't be nearer the real one than the gap without.", "r²SCAN+U can choose the wrong magnetic order, or give one to a crystal that really has none."], "caution": "The crystal's structure or ground state is in some doubt; see the notes after the results.", "values": {"filled_shells": {"Ba 5p": {"electrons_per_atom": 5.9, "centre_eV": -10.35, "lower_mark_eV": -10.4, "upper_mark_eV": -9.4}, "Mn 3d": {"electrons_per_atom": 4.8, "centre_eV": -3.65, "lower_mark_eV": -5.0, "upper_mark_eV": -1.0}, "U 6d": {"electrons_per_atom": 1.7, "centre_eV": -3.38, "lower_mark_eV": -4.7, "upper_mark_eV": -1.5}, "U 5f": {"electrons_per_atom": 2.4, "centre_eV": -1.79, "lower_mark_eV": -3.6, "upper_mark_eV": -0.5}, "O 2p": {"electrons_per_atom": 4.8, "centre_eV": -2.26, "lower_mark_eV": -4.3, "upper_mark_eV": -0.5}}, "shares_within_0.3_eV_of_the_valence_band_top_percent": {"O 2p": 77, "U 5f": 7, "Mn 3d": 7, "Ba 5d": 2, "the rest": 7}, "shares_within_0.3_eV_of_the_conduction_band_bottom_percent": {"U 5f": 69, "Mn 3d": 15, "O 2p": 13, "Ba 5d": 1, "the rest": 2}, "shares_of_the_highest_filled_state_percent": {"O 2p": 73, "Mn 3d": 13, "U 5f": 5, "Ba 5d": 2, "the rest": 7}, "shares_of_the_lowest_empty_state_percent": {"U 5f": 38, "Mn 3d": 34, "O 2p": 22, "Ba 5d": 1, "the rest": 4}, "other_spins_edge_below_the_valence_band_top_eV": 0.07, "other_spins_edge_above_the_conduction_band_bottom_eV": 0.12, "top_and_bottom_have_opposite_spins": false}, "structure": {"cell": {"a": 5.351, "c": 5.737}, "sites": [["Ba", "1a", 0, 0, 0], ["Mn", "1d", "1/3", "2/3", 0.5], ["U", "1f", "2/3", "1/3", 0.5], ["O", "6l", 0.0229, 0.3901, 0.689]], "relaxed_in": "r²SCAN+U (U = 1.7 eV on Mn and 1 eV on uranium)", "starting_structure": "a calculated one from the Alexandria database"}, "ground_state": {"method": "r²SCAN+U", "program": "dft", "energy_above_hull_meV_per_atom": 57, "magnetic_order": "ferromagnetic", "kind_of_order_is_decided_in_this_method": false}, "notes_on_the_results": {"notes": ["The highest energy at which Ba 5p holds most of the states is −10.19 eV, and the next band begins 4.85 eV above that.", "The remaining notes are on the crystal's structure and ground state.", "The magnetic order is undecided, since the lowest states are too close to rank with confidence.", "The gap depends on the order: in r²SCAN+U and on the same k-points, another state, with opposed spins and no net moment, has a gap that is 0.08 eV wider."]}, "run_times": {"this_property": ["r²SCAN+U single point with density of states, 2 runs (9 atoms, 180 k-points, 1,440-point k-mesh for the density of states, spin-polarised): 38 to 48 s each on 16 vCPUs (Intel Xeon).", "Of these, the runs added for the analysis of the shells (methods run: r²SCAN+U) used 13 vCPU-minutes.", "Of these, the runs added for the analysis of the band edges (methods run: r²SCAN+U) used 10 vCPU-minutes.", "A calculation may also rest on runs that weren't added for it."]}}